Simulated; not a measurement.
{"property": "capture of carriers at a defect's level", "host": "4H-SiC", "formula": "SiC", "space_group": "P6_3mc", "defect": "Pt on a site of Si", "symbol": "Pt_Si", "level": "(+1/0)", "lies_on": "the hexagonal site of Si", "series": ["Capture at the levels of Pt_Si in 4H-SiC", "Capture at the (+1/0) level of Pt_Si in 4H-SiC, alone and with a neighbouring defect", "Capture at the (+1/0) level of defects on a site of Si in 4H-SiC", "Capture at the (+1/0) level of Pt on a group-IV site, in several hosts"], "method": "Every value is calculated by DFT, and not measured, in our plane-wave PAW DFT code. Each is under its method's name: the screened hybrid HSE06; DD-r²SCAN, which is r²SCAN with a share of 1/ε∞ = 0.151 of unscreened exact exchange; the middle-range hybrid HISS; or plain r²SCAN, whose gap is too narrow. The cell has 160 sites, on r²SCAN's lattice, with a shifted 2×2×2 k-mesh and smooth cutoffs centred on 390 eV (HSE06 and HISS) and 570 eV (DD-r²SCAN and r²SCAN). Each charge's start came from a search of many sites, shapes and spins in r²SCAN and HSE06. HSE06 relaxed those starts. To find two states that a downhill path joins, one charge's structure is then given the other charge and relaxed. Each method relaxed both states at those spins, and followed each along the line through the minima, with closed shells kept unpolarised. Lower electronic states were searched for at both minima's structures, and not at the other points. The points take a looser SCF tolerance than the default, which moved a test's energy by under 0.2 meV. Where the carrier leaves its orbital on the defect, the difference of the two curves is extended as a straight line. Levels have Kumagai and Oba's correction (Phys. Rev. B 89, 195205), and count from that method's own band edges. The ions beyond the cell are added, as a second vibration that a point charge displaces, to the relaxation energies, Huang–Rhys factors, light, barriers and cross-sections. Cross-sections follow Alkauskas, Yan and Van de Walle (Phys. Rev. B 90, 075202), on each method's anharmonic curves. All take HSE06's electron–phonon coupling with the bands within 26 meV of the edge, uncorrected for the cell's charge, and a point charge's Sommerfeld factor at HSE06's harmonic mean mass. That analysis is by our own code. There is no spin–orbit coupling, dispersion term, vibrational entropy or narrowing of the gap by vibrations.", "lab_check": {"result": "This kind missed most of the marks that were set before it was compared with measurements. Only its levels passed. The figures are HSE06's, mostly for Si, Ge and GaN, and no gate oxide or silicon nitride was checked.", "levels": "Passed in HSE06 and DD-r²SCAN, and missed in the other two. 55 of 57 were found, and missed by 0.13 eV on average (10% of the gap), and by up to 0.67. DD-r²SCAN's missed by 0.13, HISS's by 0.18 and r²SCAN's by 0.28. Differences within a host missed by 0.14 eV, which is 90% of their mean size, though those over 0.2 eV had the right sign in 93% of pairs. The only three in oxides (Ga₂O₃ and ZnO) were all about 0.4 eV too shallow (34 to 71% of their depth). HSE06's gaps of GaN and AlN are 8% too narrow, and the other hybrids' 5 to 16% too wide. Oxides' gaps may be further off.", "relaxation_energies": "Missed. 20 were too large by 0.17 eV on average (53% of the measured mean), as an offset and not a factor, and the other hybrids' were larger still. In GaN about 0.07 eV of that comes from how the measured ones are defined. Changes within a host were good to 28%, and those over 0.1 eV had the right sign in 96% of pairs. Ten phonon energies were 37% too low, largely as they leave out the ions beyond the cell.", "light": "Missed. All 16 energies were too low, by 0.45 eV on average (17%; DD-r²SCAN's missed by 12% and HISS's by 11%) and by up to 1.3 in ZnO, though changes over 0.2 eV within a host all had the right sign. Ten widths in GaN were within 11% on average, but their order was unreliable.", "cross_sections": "Missed badly. 30 of 44 got a value. The 16 that release under three times their relaxation energy were off by a median factor of 10, and by up to 10⁵. The other 14 were off by a median factor of about 6,000, and by up to 10¹⁰ or more, nearly all too low, as were all 7 at attractive centres.", "barriers": "Missed. The cross-sections' own had a value for only 11, which missed by 0.02 eV on average, or as much as their size. Of the 16 classical barriers on the curves, 8 were under 0.1 eV, and the rest were 0.12 to 2.3 eV. So a high barrier or a small cross-section here doesn't show that the real capture is slow."}, "known_error": "A random sample, of 69 levels of 25 defects, was repeated in HSE06 in a cell about twice as large, at one k-point. In gaps over 2 eV the levels moved by 0.3% of the gap on average, the relaxation energies by 1.5% of their mean and the barriers by 5% of theirs. In narrower gaps those were 1.3%, 7% and 27%, the last mostly in a few cases. Cross-sections typically moved under twofold, but at worst by over 10⁵ (in Ge). By the later, fuller set of those repeats, about one in nine distances between the minima, and one in seven Huang–Rhys factors, moved by 10% or more. Searching 26 crossings in all coordinates changed their barriers by about 20% of their mean, and lowered 5 by over 0.1 eV. In a small cell, VASP's HSE06 repeated 172 sums of the two relaxation energies to 0.3% of their mean in the wider gaps, and to 0.5% in the narrower. In one more it ended in another electronic state, and was 55% higher. A barrier that rests on an extended curve is rough. Searching 47 defects again, with three times the random moves, found a state that was over 0.1 eV lower at 5 of their 154 stable charges (3%), all in oxides.", "definitions": "Q is the mass-weighted distance along the straight line from the higher charge's minimum (x = 0) to the lower's (x = 1). A charge's relaxation energy is its energy at the other's structure above its own minimum. Its phonon energy is from the cell's curvature along Q about that minimum, and its Huang–Rhys factor counts the phonons in its relaxation. A barrier on the curves is the least classical energy at which the two states meet, with the carrier at its band's edge. Tunnelling or a crossing off the line can make a real activation energy far lower, and a repulsive centre's field adds to it. Marcus's is (released − λ)²/4λ, for the mean relaxation energy λ, where the two are within twofold. A capture is inverted if it releases more than the final charge's relaxation energy. Light's energies are vertical ones, between the level and that band's edge. They're given where they lie in the gap and both charges keep the carrier on the defect, and don't show that it glows. A width is at half height, for a Gaussian. It takes one vibration along the line for all those in the cell, and so is narrower than they would give wherever soft and stiff ones both take part. A cross-section is for direct capture by many phonons alone, into one final structure, and is the coefficient over √(3kT/m), with the density-of-states mass. It leaves out capture through excited or hydrogen-like states, other vibrations, Auger capture and light, so a real one can be far larger. The carrier is taken to be in its band, though many oxides trap holes by themselves. A host's atom between the sites, with an empty site beside it, has sometimes just swung aside by about 1 Å, with its bonds whole. A small v is a vacancy.", "notes_with_values_in_HSE06_unless_they_name_another_method": ["Some of these results are doubtful; see the notes after them."], "band_gap_eV": {"HSE06": 3.14, "DD-r²SCAN": 3.5, "HISS": 3.68, "r²SCAN": 2.61}, "level_above_valence_band_eV": {"HSE06": 1.13, "DD-r²SCAN": 1.27, "HISS": 1.33, "r²SCAN": 0.86}, "distance_between_the_minima_u½Å": {"HSE06": 0.82, "DD-r²SCAN": 0.79, "HISS": 0.85, "r²SCAN": 0.74}, "longest_move_of_an_atom_Å": {"HSE06": 0.08, "DD-r²SCAN": 0.08, "HISS": 0.08, "r²SCAN": 0.07}, "part_of_each_relaxation_energy_from_ions_beyond_the_cell_eV": 0.09, "states": [{"charge": 1, "net_spin_μB": 1, "structure_in_HSE06": "One Pt lies on a 4-fold site of Si, with 4 C at 2.01 to 2.06 Å.", "relaxation_energy_eV": {"HSE06": 0.28, "DD-r²SCAN": 0.29, "HISS": 0.32, "r²SCAN": 0.26}, "phonon_energy_meV": {"HSE06": 49, "DD-r²SCAN": 51, "HISS": 51, "r²SCAN": 50}, "Huang_Rhys_factor": {"HSE06": 4.7, "DD-r²SCAN": 4.6, "HISS": 5.2, "r²SCAN": 4.1}}, {"charge": 0, "net_spin_μB": 2, "structure_in_HSE06": "One Pt lies on a 4-fold site of Si, with 4 C at 2.03 to 2.08 Å.", "relaxation_energy_eV": {"HSE06": 0.3, "DD-r²SCAN": 0.3, "HISS": 0.33, "r²SCAN": 0.27}, "phonon_energy_meV": {"HSE06": 53, "DD-r²SCAN": 55, "HISS": 54, "r²SCAN": 54}, "Huang_Rhys_factor": {"HSE06": 4.8, "DD-r²SCAN": 4.6, "HISS": 5.2, "r²SCAN": 4.1}}], "electron_capture": {"reaction": "Pt_Si(+1) + e⁻ → Pt_Si(0)", "centre": "attractive", "energy_released_eV": {"HSE06": 2.01, "DD-r²SCAN": 2.23, "HISS": 2.35, "r²SCAN": 1.75}, "barrier_rests_on_an_extended_curve_in": "HSE06, DD-r²SCAN, HISS and r²SCAN", "barrier_on_the_curves_eV": {"DD-r²SCAN": "over 2.5", "HISS": "over 2.5"}, "Marcus's_barrier_eV": {"HSE06": "over 2.5", "DD-r²SCAN": "over 2.5", "HISS": "over 2.5", "r²SCAN": 2.09}, "emitted_light_eV": {"HSE06": 1.7, "DD-r²SCAN": 1.93, "HISS": 2.02, "r²SCAN": 1.48}, "its_width_at_0_K_eV": {"HSE06": 0.34, "DD-r²SCAN": 0.34, "HISS": 0.36, "r²SCAN": 0.32}, "absorbed_light_that_frees_the_carrier_eV": {"HSE06": 2.29, "DD-r²SCAN": 2.52, "HISS": 2.66, "r²SCAN": 2.0}, "doubts_on_the_cross_section": "In HSE06 the capture releases over three times its relaxation energy, where one vibration gives far too little, and other routes usually take over. An attractive centre often captures much faster through its hydrogen-like states.", "direct_multiphonon_cross_section_at_300_K_cm²": {"HSE06": "under 1e-24", "DD-r²SCAN": "under 1e-24", "HISS": "under 1e-24", "r²SCAN": 1.5e-23}, "in_HSE06": {"coupling_eV_per_u½Å": 0.029, "coupling_taken_at": "Pt_Si(0)", "Sommerfeld_factor_at_300_K": 9.5}}, "hole_capture": {"reaction": "Pt_Si(0) + h⁺ → Pt_Si(+1)", "centre": "neutral", "energy_released_eV": {"HSE06": 1.13, "DD-r²SCAN": 1.27, "HISS": 1.33, "r²SCAN": 0.86}, "barrier_rests_on_an_extended_curve_in": "HSE06, DD-r²SCAN, HISS and r²SCAN", "Marcus's_barrier_eV": {"HSE06": 0.6, "DD-r²SCAN": 0.8, "HISS": 0.79, "r²SCAN": 0.34}, "emitted_light_eV": {"HSE06": 0.85, "DD-r²SCAN": 0.98, "HISS": 1.02, "r²SCAN": 0.61}, "its_width_at_0_K_eV": {"HSE06": 0.33, "DD-r²SCAN": 0.34, "HISS": 0.35, "r²SCAN": 0.32}, "absorbed_light_that_frees_the_carrier_eV": {"HSE06": 1.44, "DD-r²SCAN": 1.57, "HISS": 1.66, "r²SCAN": 1.13}, "doubts_on_the_cross_section": "In HSE06 the capture releases over three times its relaxation energy, where one vibration gives far too little, and other routes usually take over.", "direct_multiphonon_cross_section_at_300_K_cm²": {"HSE06": 6.4e-19, "DD-r²SCAN": 9.3e-20, "HISS": 7.5e-20, "r²SCAN": 1.8e-17}, "its_range_among_the_hybrids_in_decades": 0.9, "in_HSE06": {"coupling_eV_per_u½Å": 0.029, "coupling_taken_at": "Pt_Si(+1)", "Sommerfeld_factor_at_300_K": 1.0, "coefficient_at_300_K_cm³_per_s": 5.8e-12, "cross_section_cm²": {"150 K": 5.6e-19, "450 K": 1.1e-18}, "its_activation_energy_near_300_K_eV": 0.02}}, "agreement_between_methods": {"the_level_lies": {"in the gap's lower half": "HSE06, DD-r²SCAN, HISS and r²SCAN"}, "the_lower_barrier_on_the_curves_is": {"the hole's": "HSE06, DD-r²SCAN, HISS and r²SCAN"}, "the_electron's_capture_is": {"inverted": "HSE06, DD-r²SCAN, HISS and r²SCAN"}, "the_hole's_capture_is": {"inverted": "HSE06, DD-r²SCAN, HISS and r²SCAN"}, "range_of_λ_among_the_hybrids_as_percent_of_its_mean": 10}, "atoms_in_HSE06": {"orbital_that_takes_the_carrier": "By Löwdin's projections at x = 0.5 and one k-point, which can make like atoms differ, it has 28% on Pt1 (mostly d), 21% on C3 (mostly p) and 19% on C2 (mostly p), and 4% on the half of the atoms that is furthest from the defect.", "bonds_and_near_distances_that_change_most_Å_from_+1_to_0": ["Si2–C2 1.904 → 1.842", "Si4–C3 1.904 → 1.843", "C2–Pt1 2.007 → 2.045", "C3–Pt1 2.008 → 2.042", "Si3–C2 1.912 → 1.882", "Si1–C1 1.912 → 1.885"], "columns": "atom | place at x = 0, in Å from the defect's middle | move to x = 1, in Å | moments at x = 0 and 1, in μB | Bader charges likewise", "nearest_atoms": ["Pt1 | 0.00 0.00 0.00 | 0.01 -0.01 -0.02 | 0.32 0.68 | 0.39 0.31", "C1 | 0.00 1.87 -0.72 | 0.01 0.02 -0.01 | 0.06 0.11 | -2.10 -2.20", "C2 | -1.62 -0.94 -0.72 | -0.07 0.00 0.03 | 0.05 0.16 | -2.09 -2.27", "C3 | 1.63 -0.94 -0.69 | 0.07 0.01 0.00 | 0.03 0.15 | -2.06 -2.26", "C4 | 0.03 -0.03 2.06 | -0.02 -0.03 -0.01 | 0.19 0.18 | -2.28 -2.31", "Si1 | 1.58 2.67 0.00 | -0.01 -0.01 -0.02 | 0.01 0.03 | 2.84 2.85", "Si2 | -3.11 0.01 0.00 | -0.01 -0.01 0.00 | 0.01 0.04 | 2.84 2.87", "Si3 | -1.53 -2.71 0.01 | -0.02 0.03 0.00 | 0.01 0.02 | 2.84 2.84", "Si4 | 3.12 0.01 0.02 | 0.01 -0.01 -0.01 | 0.01 0.04 | 2.84 2.87", "Si5 | -1.54 -0.90 -2.59 | -0.01 0.01 0.04 | 0.03 0.03 | 2.88 2.86"]}, "curves_in_HSE06": {"columns": "x | Q in u½Å | the cell's energy in eV above its own minimum, of Pt_Si(+1) | of Pt_Si(0). Brackets mark a point that the curve leaves out, as one charge's electrons are changing their state there or before it, and a dash one that wasn't obtained.", "points": ["-3.76 | -3.08 | 2.593 | –", "-2.74 | -2.24 | 1.395 | –", "-1.78 | -1.46 | 0.596 | –", "-0.85 | -0.69 | 0.137 | (0.554)", "0.00 | 0.00 | 0.000 | 0.213", "0.25 | 0.20 | 0.012 | 0.122", "0.50 | 0.41 | 0.048 | 0.055", "0.75 | 0.61 | 0.109 | 0.014", "1.00 | 0.82 | 0.195 | 0.000", "1.80 | 1.47 | (0.537) | 0.147", "2.60 | 2.13 | – | 0.611", "3.40 | 2.79 | – | 1.411", "4.22 | 3.46 | – | 2.612"]}, "host_crystal": {"primitive_cell_Å": ["3.0779 0.0000 0.0000", "-1.5390 2.6655 0.0000", "0.0000 0.0000 10.0772"], "supercell_matrix": [[0, 4, 0], [2, -1, -1], [-5, -2, 0]], "nearest_image_Å": 12.3, "means_over_directions_in_r²SCAN": {"optical_permittivity": 6.64, "static_permittivity": 10.0, "mean_longitudinal_optical_phonon_meV": 121}, "masses_of_one_band_and_valley_in_HSE06": {"electron": {"density_of_states": 0.35, "harmonic_mean": 0.34}, "hole": {"density_of_states": 1.6, "harmonic_mean": 0.68}}}, "notes_on_the_results": {"notes_with_values_in_HSE06_unless_they_name_another_method": ["In the search for starts Pt_Si(0) had another spin within 0.1 eV, so its spin is undecided."]}, "run_times": ["HSE06 relaxation and search for lower electronic states in our DFT code, 3 runs (160 atoms): 29 to 40 s each on one H200.", "HSE06 in our DFT code: both charges' relaxations, the points of both curves, and the searches for lower electronic states (160 atoms): 237 s on one H200.", "HSE06 relaxation of the perfect supercell, and band edges in the primitive cell, in our DFT code (160 atoms): 12 s on one H200.", "HSE06 electron–phonon couplings with the band edges in our DFT code (160 atoms): 139 s on one H200.", "DD-r²SCAN in our DFT code: both charges' relaxations, the points of both curves, and the searches for lower electronic states (160 atoms): 440 s on one H200.", "DD-r²SCAN relaxation of the perfect supercell, and band edges in the primitive cell, in our DFT code (160 atoms): 17 s on one H200.", "HISS in our DFT code: both charges' relaxations, the points of both curves, and the searches for lower electronic states (160 atoms): 294 s on one H200.", "HISS relaxation of the perfect supercell, and band edges in the primitive cell, in our DFT code (160 atoms): 33 s on one H200.", "r²SCAN in our DFT code: both charges' relaxations, the points of both curves, and the searches for lower electronic states (160 atoms): 1,752 s on 32 vCPUs (AMD EPYC).", "r²SCAN relaxation of the perfect supercell, and band edges in the primitive cell, in our DFT code (160 atoms): 28 s on 32 vCPUs (AMD EPYC)."]}